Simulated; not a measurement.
{"formula": "Ba4Y2Cu5FeO14", "space_group": "Cmmm", "property": "surface energy and work function", "of": {"face": "(1 1 0)", "terminations": ["half a plane of Ba, with CuO at 0.19 Å and O at 0.65 Å beneath it as cut", "half a plane of Ba, with O at 0.59 Å, O at 0.72 Å and YFe at 1.16 Å beneath it as cut"]}, "method": {"name": "r²SCAN on a slab", "program": "dft", "known_error": "In our r²SCAN tests on four faces of Fe and Ni, work functions were 0.25 to 1.0 eV too low, and Fe's mean surface energy matched measurement; other magnets' are untested."}, "notes": ["The slab was started in the crystal's magnetic order, and no other was tried at the face.", "The surface stress is rough: in our test on one face of a metal, it went from 0.8 to 1.9 N/m with the mesh and the thickness.", "The moments are sizes, for each element's outermost atoms, however deep those lie. Each is within a sphere whose radius is about 0.4 of its atom's shortest bond, so a change in that bond at the face changes the value by that alone.", "The cut leaves half of one plane on each side, and a face that ends in a whole plane can have very different values.", "The cut breaks 16.9 Ba–O (2.73 to 2.97 Å), 6.3 Cu–O (1.93 to 2.41 Å), 4.2 Y–O (2.40 Å) and 2.1 Fe–O (1.91 Å) bonds per nm², for the two new faces together.", "The slab's two sides differ, so its energy and stress are their means, and any pair of numbers is in the order of the terminations.", "The slab's atoms weren't shaken in DFT, so any distortion that orders the orbitals at the face may have been missed. In our tests with a U on six faces whose ions have a choice of orbitals, shaking lowered two surface energies, by 12 and 23%.", "The slab is bare and stoichiometric. A learned potential (PET-OMat) chose its cut and starting positions, from which r²SCAN relaxed it, with its middle held. A reconstruction may have been missed, and no other thickness was tried.", "The remaining notes are on the crystal's structure and ground state.", "r²SCAN binds monovalent Cu in oxides too weakly against divalent Cu and the metal, by about 0.1 eV for each Cu atom in our test against measurement. So it makes Cu₂O unstable against CuO and Cu, though the real one is stable.", "Without a U, r²SCAN can turn an insulating oxide or halide with moments into a metal.", "r²SCAN can give a metal moments that are too large, or that the real one lacks, and can choose the wrong order."], "caution": "Some of these results are doubtful; see the notes after them.", "structure": {"cell": {"a": 7.703, "b": 23.408, "c": 3.837}, "sites": [["Ba", "8p", 0.2491, 0.4073, 0], ["Y", "4e", 0.25, 0.25, 0], ["Cu", "2c", 0.5, 0, 0.5], ["Cu", "4j", 0, 0.1802, 0.5], ["Cu", "4j", 0, 0.3216, 0.5], ["Fe", "2d", 0, 0, 0.5], ["O", "4h", 0.2473, 0, 0.5], ["O", "4i", 0, 0.189, 0], ["O", "4i", 0, 0.3112, 0], ["O", "4j", 0, 0.0771, 0.5], ["O", "4j", 0, 0.4207, 0.5], ["O", "8q", 0.2495, 0.1892, 0.5]], "relaxed_in": "r²SCAN", "starting_structure": "a calculated one from the Alexandria database", "slab": {"atoms": 104, "thickness_A": 14.6, "surface_cell": {"a": 7.67, "b": 12.32, "gamma": 90.0}}}, "values": {"mean_surface_energy_J_per_m2": 1.09, "work_function_eV": null, "mean_tensile_surface_stress_averaged_over_directions_N_per_m": 1.4, "outer_atoms_move_out_from_slab_middle_A": [{"Ba": -0.1}, {"Ba": 0.04}], "moment_within_spheres_of_topmost_atoms_μB": [{"Cu": 0.41, "Fe": 2.48}, {"Cu": 0.48, "Fe": 1.71}], "their_moment_within_spheres_in_the_crystal_μB": [{"Cu": 0.43, "Fe": 2.51}, {"Cu": 0.43, "Fe": 2.51}]}, "ground_state": {"method": "r²SCAN", "program": "dft", "energy_above_hull_meV_per_atom": 21, "magnetic_order": "antiferromagnetic"}, "notes_on_the_results": {"notes": ["The crystal has next to no gap, but the slab has one of 0.21 eV, and its Fermi level is taken at the middle of that. So its levels are unreliable, and aren't given as values.", "In r²SCAN+U (U = 2.5 eV on Fe) the crystal is a metal. Here it's relaxed and cut without the U, which our slabs keep only for closed shells, or for magnets with a clear gap. The slab's d or f electrons may still have settled in other orbitals than the crystal's, which isn't checked directly.", "Another cut of this face gives 1.19 J/m², as the mean of its two sides.", "Another cut of this face gives 1.13 J/m², as the mean of its two sides."]}, "run_times": {"this_property": ["The learned potential PET-OMat, first guess at the structure, which DFT may not use (52 atoms): 14 s on 4 vCPUs (AMD EPYC).", "The learned potential PET-OMat, screening and relaxations of candidate slabs, 6 runs: from 9 s (at most 96 atoms) to 3.2 min (at most 141 atoms, 1 face) on 16 vCPUs (Intel Xeon), summing to 10 min.", "r²SCAN relaxation in a fixed cell, 7 runs (spin-polarised, cell with vacuum): from 65 s (52 atoms, 25 k-points, 5 steps) to 83 min (104 atoms, 15 k-points, 15 steps) on 16 vCPUs, summing to 2.4 h.", "r²SCAN single point, 10 runs (spin-polarised): from 2.6 min (52 atoms, 384 k-points) to 38 min (104 atoms, 40 k-points, cell with vacuum) on 16 vCPUs, summing to 2.1 h.", "r²SCAN single point with band energies (104 atoms, 40 k-points, bands at 17 k-points, spin-polarised, cell with vacuum): 28 min on 16 vCPUs (Intel Xeon).", "Together these used 83 vCPU-hours.", "These runs were for 7 cuts of its faces together."]}}